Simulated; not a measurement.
{"formula": "Tl2AsCl5", "space_group": "I4mm", "property": "Bader charges", "method": {"name": "r²SCAN+rVV10, with Bader's analysis of the density", "program": "our DFT code", "known_error": "In our tests on over 100 crystals, our DFT code's and VASP's mean charges of an element differed by 0.01 e in the median, and by about 0.3 e at most, in perchlorates, where our DFT code's match a calculation with all the electrons."}, "notes": ["Sites are numbered by element in the order of the structure's list, and are given only where an element's atoms differ by 0.05 e or more.", "A Bader charge is not an oxidation state: in a salt it's usually smaller, and in an alloy it also counts how the atoms share the space.", "Our own script averages the atoms' charges, and gives any maximum of the density on a bond between two like atoms of a non-metal or metalloid to those atoms.", "The values leave out spin–orbit coupling.", "The remaining notes are on the crystal's structure and ground state.", "Without spin–orbit coupling, the gap in r²SCAN+rVV10 of a halide of Tl or Pb is typically about 10% too narrow."], "structure": {"cell": {"a": 7.293, "c": 8.517}, "sites": [["Tl", "4b", 0, 0.5, 0], ["As", "2a", 0, 0, 0.2463], ["Cl", "2a", 0, 0, 0.5021], ["Cl", "8c", 0.2419, 0.2419, 0.2476]], "relaxed_in": "r²SCAN+rVV10", "starting_structure": "a calculated one from the Alexandria database"}, "values": {"mean_charges_e": {"Tl": 0.78, "As": 1.34, "Cl": -0.58}, "charges_of_unlike_sites_e": {"Cl1": -0.46, "Cl2": -0.61}, "mean_basin_volumes_Å3": {"Tl": 30.4, "As": 17.2, "Cl": 28.5}}, "ground_state": {"method": "r²SCAN+rVV10", "program": "our DFT code", "energy_above_hull_meV_per_atom": 25, "magnetic_order": "none"}, "notes_on_the_results": {"notes": ["The basins leave out 3% of the cell, where the density is under 0.001 electrons per bohr³."]}, "run_times": {"this_property": ["Our DFT code, r²SCAN+rVV10 single point with Bader charges (8 atoms, 192 k-points): 22 s on 4 vCPUs (Intel Xeon)."]}}